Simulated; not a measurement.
{"step": "Ti(CH3CH(CH3)O)4* → Ti(CH3CH(CH3)O)3* + CH3CH(CH3)O*", "face": "C54-TiSi₂(131)", "about": "Part of a network of reactions for the thermal atomic layer deposition of TiSi2 on itself. The slab was cut from the crystal at rev-vdW-DF2's lattice (a = 4.805, b = 8.267, c = 8.541 Å), and is 7.5 Å thick, with its lowest 50% of atoms held and Si and Ti outermost. In rev-vdW-DF2 its surface energy is 10% above that of the lowest face that was tried, (111), at chemical potentials midway between those of the film's equilibria with its two neighbouring solids. In rev-vdW-DF2's tests of this slab with Cl, CO and an adatom, a finer k-mesh than the energies' moved an energy of adsorption by up to 0.01 eV (0.8%), a wider cell (where the site was the same) by 0.008 eV (0.5%), and more held layers by 0.01 eV (0.7%), where the percentages are of those energies' mean size. By rev-vdW-DF2's static energies this ending would take up more Si even at the film's Si-poor limit, so a lone fragment here binds to a face that would probably be partly covered. The film is taken to be this form of the crystal, though it may grow in another, or be amorphous.", "method": "Plane-wave PAW DFT in our DFT code. rev-vdW-DF2 made the structures and vibrations, from starts that learned potentials proposed, and r²SCAN+rVV10, optB88-vdW and RPBE are single points on those structures. optB88-vdW is close kin to rev-vdW-DF2, so their agreement shows little, and RPBE has no dispersion, so it binds large fragments too weakly. A star marks what is adsorbed. Each fragment is alone in its cell on a clean face, where a film that grows is crowded and rough. Energies are electronic, with no zero-point energy unless they say so. The slab is Ti40Si80, with its lowest 60 atoms held, in a cell of 1.84 nm² by 27.5 Å, with a dipole correction. Its k-mesh is 2×2 shifted for structures and 3×3 for energies, which are extrapolated from a Gaussian smearing of 0.2 eV. Each energy had a search for lower electronic states. rev-vdW-DF2's also tested for a magnet, and the other methods have spin only where it found one. Wavenumbers are with the slab held still, so by the reduced mass the stretch of a bond to one of its atoms is too low, by up to about half where that atom is much the lighter. Reactants and products are each at their lowest found, and apart, from runs that aren't among those timed here. For a metal complex that any cycle doses, a whole silane, H2, O2, O3 and N2O, that is only among the forms in which it lands from the gas. Free molecules and solids were relaxed in rev-vdW-DF2 too, in cells and meshes of their own, and each method has one cutoff for them and the slab. Atoms count as bonded within 1.22 times the sum of their covalent radii plus 0.1 Å, and hollows of different stacking aren't told apart.", "search": "The learned potential PET-MAD began 18 scans and 40 guesses with the bonds half made, and refined the lowest, which it also tried at 24 other places. Another learned potential climbed from 32 copies of the lowest tops. DFT tried 5 of the lowest paths, and a lower one may exist. Moves between sites and conformers are taken to be faster than the step. One calculator jumped between all these structures, which is the likely cause of any warning on its trajectory's energy.", "known_errors": ["Against 15 barriers of small molecules on Ru, Rh, Ir and NiAl, derived from measurements (three are those of functionals that match molecular beams, one of them RPBE), the mean absolute error was 0.41 eV (46% of the mean size) in rev-vdW-DF2, 0.50 (55%) in r²SCAN+rVV10, 0.35 (39%) in optB88-vdW and 0.16 (18%) in RPBE. On average rev-vdW-DF2 put the 7 from the gas 0.56 eV (77%) too low, the 5 splittings on the surface 0.29 eV (31%) too low and the 3 recombinations 0.28 eV (22%) too high. In rev-vdW-DF2, 29 differences between them of over 0.2 eV (0.87 on average) were 58% off, and 86% had the right sign. So rev-vdW-DF2 missed our pass mark (0.2 eV and 25%, with differences under 50% off and 85% right in sign). RPBE met it. Trends between faces are barely tested. No measured case had a halogen, a precursor or a large ligand, or was on Mo or a silicide.", "In all 26 whole reactions that were checked against tabulated enthalpies (of metal halides, carbonyls and RuO₄), all four methods put the way from the gaseous precursor to the film too far uphill, by a mean 1.6 to 1.9 eV a molecule (47% to 57% of the mean size). Their spread doesn't show this error, and how it's shared among the steps is unknown.", "A random 162 steps were searched again on PET-MAD alone, about three times as hard and from another seed. In rev-vdW-DF2 its top was over 0.1 eV lower (about 14% of a typical barrier) in 24, and that much higher in 11. Only 10 of the lower ones were converged saddles that lead to the products, and those were at most 0.5 eV lower.", "As a test of the program alone, VASP made r²SCAN+rVV10 single points on the same structures for 1099 steps of smaller fragments without spin. Its barriers differed from our DFT code's by a mean 0.004 eV (0.6% of their mean size), and by at most 0.03."], "outcome": "The top is a saddle that was converged on DFT's forces, with a negative curvature along its mode. DFT relaxations from its two sides gave the structures before and after it. Those could stop at 0.05 eV/Å, so either may be a shelf and no true minimum.", "top_above_the_reactants_eV": {"rev-vdW-DF2": 0.15, "r²SCAN+rVV10": 0.21, "optB88-vdW": 0.17, "RPBE": 0.02, "range": "0.19 eV, 138% of their mean size (0.06 eV without RPBE)"}, "top_above_the_free_molecule_eV": {"rev-vdW-DF2": -3.59, "r²SCAN+rVV10": -3.79, "optB88-vdW": -3.84, "RPBE": -1.03, "range": "2.81 eV, 92% of their mean size (0.25 eV without RPBE)", "signs": "agree"}, "reaction_energy_eV": {"rev-vdW-DF2": -1.42, "r²SCAN+rVV10": -1.41, "optB88-vdW": -1.36, "RPBE": -1.82, "range": "0.46 eV, 31% of their mean size (0.06 eV without RPBE)", "signs": "agree"}, "rates": {"about": "By transition-state theory, at kT/h over the highest in free energy of the top and the two sides, with no tunnelling, diffusion or count of equivalent paths. Where two fragments meet, a constant is per site, and is to be multiplied by both coverages. The adsorbate's atoms vibrate harmonically on a rigid slab, with imaginary modes and those under 50 cm⁻¹ raised to that, which understates the entropy of what is loosely bound.", "°C": [200, 300, 400], "forward": {"rev-vdW-DF2_zero_point_change_to_the_top_eV": -0.01, "rev-vdW-DF2_prefactor_over_the_top_at_300_°C_per_s": "5.1e+12", "log10_rate_constant_per_s": {"rev-vdW-DF2": [11.1, 11.4, 11.6], "r²SCAN+rVV10": [10.5, 10.9, 11.2], "optB88-vdW": [11.0, 11.3, 11.5], "RPBE": [12.5, 12.5, 12.6], "range": [2.0, 1.6, 1.4], "range_without_RPBE": [0.6, 0.5, 0.4]}}, "backward": {"rev-vdW-DF2_zero_point_change_to_the_top_eV": 0.0, "rev-vdW-DF2_prefactor_over_the_top_at_300_°C_per_s": "5.0e+11", "log10_rate_constant_per_s": {"rev-vdW-DF2": [-5.1, -2.2, -0.1], "r²SCAN+rVV10": [-5.6, -2.6, -0.5], "optB88-vdW": [-4.6, -1.7, 0.3], "RPBE": [-8.0, -4.5, -2.1], "range": [3.4, 2.8, 2.4], "range_without_RPBE": [1.0, 0.9, 0.8]}}, "from_the_gas": {"about": "Of an ideal gas that is trapped at every collision, and then either leaves or takes this step, on 15 sites a nm².", "collisions_per_site_and_s_at_10_Pa": [4800.0, 4400.0, 4000.0], "log10_chance_per_collision": {"rev-vdW-DF2": [0.0, 0.0, 0.0], "r²SCAN+rVV10": [0.0, 0.0, 0.0], "optB88-vdW": [0.0, 0.0, 0.0], "RPBE": [0.0, -0.5, -1.5], "range": [0.0, 0.5, 1.5], "range_without_RPBE": [0.0, 0.0, 0.0]}}}, "in_rev-vdW-DF2": {"apart": {"Ti(CH3CH(CH3)O)4*": "Ti to 1 Si and 2 Ti; O to 1 Ti (×2)", "Ti(CH3CH(CH3)O)3*": "Ti to 3 Si and 2 Ti; O to 1 Ti (×2)", "CH3CH(CH3)O*": "O to 1 Ti"}, "along_the_path": {"before": {"eV_against_the_top_on_the_structures_mesh": -0.09, "parting_Ti1–O45_Å": 2.12, "bonded": "Ti to 1 Si and 2 Ti; O to 1 Ti (×2)"}, "top": {"eV_against_the_top_on_the_structures_mesh": 0.0, "parting_Ti1–O45_Å": 2.78, "bonded": "Ti to 2 Si and 2 Ti; O to 1 Ti (×2)"}, "after": {"eV_against_the_top_on_the_structures_mesh": -0.01, "parting_Ti1–O45_Å": 3.19, "bonded": "Ti to 3 Si and 2 Ti; O to 1 Ti (×2)"}}, "at_the_top": {"bonds_to_the_slab_Å": {"Ti1–Si(s)": [2.72, 3.04], "Ti1–Ti(s)": [3.03, 3.17], "O23–Ti(s)": [1.95], "O45–Ti(s)": [1.82]}, "own_bonds_Å": {"C2–C6": 1.52, "C6–C8": 1.53, "Ti1–O12": 1.81, "C6–O12": 1.43, "C13–C17": 1.52, "C17–C19": 1.52, "Ti1–O23": 2.0, "C17–O23": 1.46, "C24–C28": 1.52, "C28–C30": 1.53, "Ti1–O34": 1.8, "C28–O34": 1.42, "C35–C39": 1.52, "C39–C41": 1.52, "C39–O45": 1.43}, "bader_charge_e": -0.39, "bader_charges_e": {"Ti1": 1.88, "C2": 0.02, "C6": 0.51, "C8": 0.03, "O12": -1.09, "C13": 0.02, "C17": 0.46, "C19": 0.01, "O23": -1.14, "C24": 0.02, "C28": 0.54, "C30": 0.02, "O34": -1.08, "C35": 0.02, "C39": 0.51, "C41": 0.01, "O45": -1.12}, "work_function_eV": {"clean": 4.37, "with_it": 3.72}, "d_band_centre_of_the_bonded_atoms_when_clean_eV": 0.95, "largest_move_of_a_slab_atom_Å": 0.23, "wavenumbers_cm-1": "24i 30 37 43 46 54 61 78 83 86 96 97 102 113 117 124 133 137 155 179 193 207 220 226 228 244 253 265 268 273 290 304 319 337 393 406 409 418 430 431 437 443 450 507 537 568 587 813 838 841 845 893 895 897 898 901 908 911 912 914 960 971 988 1086 1095 1095 1109 1109 1112 1116 1119 1142 1145 1148 1152 1293 1299 1304 1312 1314 1315 1327 1329 1337 1340 1341 1344 1356 1358 1359 1361 1416 1419 1420 1422 1424 1425 1425 1430 1432 1433 1437 1438 1444 1448 1451 1458 2864 2902 2928 2928 2929 2931 2933 2935 2939 2939 2942 2945 2993 2994 3002 3003 3003 3004 3009 3011 3011 3013 3014 3015 3015 3031 3039 3045", "structure_Å": "Ti1 0.00 0.00 1.94; C2 -3.43 1.38 3.71; H3 -4.47 1.21 4.01; H4 -2.94 1.98 4.49; H5 -3.44 1.95 2.77; C6 -2.71 0.05 3.53; H7 -3.23 -0.54 2.75; C8 -2.68 -0.74 4.84; H9 -3.70 -0.93 5.19; H10 -2.17 -1.71 4.71; H11 -2.14 -0.17 5.61; O12 -1.37 0.27 3.09; C13 -0.94 -3.80 3.29; H14 -1.94 -3.36 3.16; H15 -0.81 -4.56 2.50; H16 -0.90 -4.31 4.27; C17 0.16 -2.76 3.21; H18 0.03 -2.02 4.02; C19 1.55 -3.36 3.28; H20 1.70 -3.82 4.27; H21 2.32 -2.59 3.12; H22 1.68 -4.15 2.52; O23 0.01 -2.00 1.97; C24 3.84 0.05 3.62; H25 4.20 0.34 2.62; H26 4.53 0.46 4.37; H27 3.86 -1.05 3.68; C28 2.43 0.58 3.86; H29 2.47 1.68 3.76; C30 1.88 0.21 5.23; H31 2.50 0.66 6.02; H32 1.89 -0.88 5.36; H33 0.85 0.57 5.35; O34 1.55 0.10 2.85; C35 1.63 4.33 3.45; H36 1.50 4.81 4.43; H37 2.60 3.83 3.43; H38 1.63 5.10 2.67; C39 0.49 3.35 3.19; H40 0.48 2.56 3.98; C41 -0.87 4.04 3.17; H42 -1.11 4.42 4.18; H43 -1.66 3.34 2.86; H44 -0.86 4.89 2.47; O45 0.73 2.68 1.95; Si(s) 1.07 -0.06 -0.56; Si(s) -1.76 1.53 0.00; Ti(s) 0.18 -2.37 0.06; Ti(s) 0.91 2.46 0.16"}}, "notes": ["Whatever has over nine atoms other than H is in a wider cell than the rest. Each energy is taken against its own cell's clean slab."], "run_times": ["a search for a fragment's poses with the learned potential PET-MAD (165 atoms): 5,538 s on 16 vCPUs (Intel Xeon).", "a search for a step's saddles with the learned potential PET-MAD (165 atoms): 1,202 s on 16 vCPUs (Intel Xeon).", "rev-vdW-DF2 search for a saddle and its ends in our DFT code, with the learned potential PET-MAD choosing the steps, 2 runs (165 atoms): 770 to 8,359 s each on 16 vCPUs (AMD EPYC).", "rev-vdW-DF2 relaxation of a slab in our DFT code (120 atoms): 102 s on 16 vCPUs (AMD EPYC).", "rev-vdW-DF2 single point on a slab in our DFT code, with a search for lower electronic states, 3 runs (120 to 165 atoms): 76 to 953 s each on 16 vCPUs (AMD EPYC, Intel Xeon).", "r²SCAN+rVV10 single point on a slab in our DFT code, with a search for lower electronic states, 2 runs (120 to 165 atoms): 217 to 289 s each on 16 vCPUs (AMD EPYC).", "optB88-vdW single point on a slab in our DFT code, with a search for lower electronic states, 2 runs (120 to 165 atoms): 125 to 137 s each on 16 vCPUs (AMD EPYC, Intel Xeon).", "RPBE single point on a slab in our DFT code, with a search for lower electronic states, 2 runs (120 to 165 atoms): 110 to 221 s each on 16 vCPUs (AMD EPYC, Intel Xeon).", "searches for saddles and their ends with a learned potential, and not DFT (165 atoms): 28 s on one shared H100.", "rev-vdW-DF2 force constants of an adsorbate by finite differences in our DFT code, 8 runs (165 atoms): 1,126 to 2,475 s each on 16 vCPUs (AMD EPYC, Intel Xeon)."]}